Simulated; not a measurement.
{"formula": "HgCd4Te5", "space_group": "R3m", "property": "Seebeck coefficient against doping and temperature", "of": {"carriers": "holes"}, "method": {"name": "Boltzmann equation at a constant relaxation time, on HSE06's bands with spin–orbit coupling, as our own script fitted them to its levels and r²SCAN's", "program": "The DFT code and BoltzTraP2 26.3.1", "known_error": "In our tests on 16 doped crystals with gaps under 1 eV in r²SCAN, it missed 66 measured coefficients by 20 μV/K in the median, and nine in ten by under 70. Our checks add no k-points between the lines that a note describes, so a value can occasionally be off by several times what they show, above all where many bands cross near an edge, as in a supercell."}, "notes": ["Each mass is that of one parabolic band with as many holes and the same conductivity or Seebeck coefficient. Those are of the holes alone, and count the undoped crystal's own among them.", "The values without an axis are for grains of all orientations side by side.", "While one sign of carrier conducts, the coefficient depends on how the relaxation time changes with energy, and not on its length. The second set of values has scattering in proportion to the density of states, which in doped crystals missed measurements by more, nearly always falling short, and sometimes had the wrong sign.", "Doping only moves the Fermi level in the static crystal's bands, which is crude at 10²¹ per cm³. Phonon drag and polarons are left out, and whether the crystal can be so doped or so heated isn't calculated.", "The remaining notes are on the crystal's structure and ground state.", "The ground state's two gaps alone don't show whether spin–orbit coupling has inverted the bands.", "Without spin–orbit coupling, a narrow gap in r²SCAN+rVV10 of a compound of Sb, Te, Hg or Tl can be too wide as well as too narrow.", "With spin–orbit coupling a gap in r²SCAN+rVV10 is usually too narrow, unless the bands are inverted, so it needn't be nearer the real one than the gap without."], "caution": "Some of these results are doubtful; see the notes after them.", "values": {"net_doping_per_cm3": [1e+18, 1e+19, 1e+20, 1e+21], "seebeck_coefficient_microvolt_per_K": {"300 K": [401, 215, 78, 25], "600 K": [506, 311, 138, 51], "900 K": [473, 370, 188, 75]}, "seebeck_coefficient_with_scattering_by_density_of_states_microvolt_per_K": {"300 K": [328, 150, 46, 6], "600 K": [435, 247, 87, 12], "900 K": [-174, 286, 125, 20]}, "seebeck_coefficient_by_axis_microvolt_per_K": {"a": {"300 K": [393, 206, 71, 25], "600 K": [496, 302, 133, 52], "900 K": [478, 365, 186, 77]}, "c": {"300 K": [512, 319, 109, 24], "600 K": [566, 367, 160, null], "900 K": [450, 396, 197, null]}}, "conductivity_over_relaxation_time_1e18_per_ohm_m_s": {"300 K": [0.066, 0.61, 4.7, 28], "600 K": [0.051, 0.5, 4.3, 28], "900 K": [0.048, 0.43, 3.9, 27]}, "conductivity_over_relaxation_time_by_axis_1e18_per_ohm_m_s": {"a": {"300 K": [0.093, 0.85, 5.8, 35], "600 K": [0.067, 0.65, 5.3, 35], "900 K": [0.06, 0.54, 4.8, 34]}, "c": {"300 K": [0.013, 0.14, 2.5, 14], "600 K": [0.02, 0.21, 2.4, null], "900 K": [0.025, 0.22, 2.2, null]}}, "undoped_seebeck_coefficient_microvolt_per_K": {"600 K": -469, "900 K": -322}, "undoped_seebeck_coefficient_with_scattering_by_density_of_states_microvolt_per_K": {"600 K": -632, "900 K": -420}, "undoped_seebeck_coefficient_by_axis_microvolt_per_K": {"a": {"600 K": -433, "900 K": -307}, "c": {"600 K": -575, "900 K": -370}}, "undoped_conductivity_over_relaxation_time_1e18_per_ohm_m_s": {"600 K": 0.0018, "900 K": 0.036}, "undoped_conductivity_over_relaxation_time_by_axis_1e18_per_ohm_m_s": {"a": {"600 K": 0.002, "900 K": 0.04}, "c": {"600 K": 0.0014, "900 K": 0.027}}, "undoped_carriers_of_each_sign_per_cm3": {"600 K": 5000000000000000.0, "900 K": 1.2e+17}, "fermi_level_below_the_valence_band_top_eV": {"300 K": [-0.06, 0.01, 0.12, 0.46], "600 K": [-0.18, -0.05, 0.1, 0.45], "900 K": [-0.32, -0.14, 0.06, 0.43]}, "conductivity_mass_in_electron_masses": {"300 K": [0.43, 0.46, 0.6, 1.0], "600 K": [0.55, 0.56, 0.65, 1.0], "900 K": [0.64, 0.65, 0.72, 1.0]}, "seebeck_mass_in_electron_masses": {"300 K": [0.49, 0.51, 0.58, 0.83], "600 K": [0.55, 0.56, 0.59, 0.86], "900 K": [0.59, 0.6, 0.62, 0.87]}, "highest_power_factor_over_relaxation_time_1e10_W_per_m_K2_s": {"300 K": 3.3, "600 K": 8.3, "900 K": 15}, "doping_at_that_power_factor_per_cm3": {"300 K": 3e+19, "600 K": 9e+19, "900 K": 1e+21}, "seebeck_coefficient_at_that_power_factor_microvolt_per_K": {"300 K": 134, "600 K": 148, "900 K": 75}, "with_a_coefficient_of_at_least_100_microvolt_per_K": {"highest_power_factor_over_relaxation_time_1e10_W_per_m_K2_s": {"900 K": 15}, "doping_at_that_power_factor_per_cm3": {"900 K": 5e+20}, "seebeck_coefficient_at_that_power_factor_microvolt_per_K": {"900 K": 101}}, "gap_of_these_bands_eV": 0.75}, "structure": {"cell": {"a": 4.61, "c": 56.435}, "sites": [["Hg", "3a", 0, 0, 0], ["Cd", "3a", 0, 0, 0.2], ["Cd", "3a", 0, 0, 0.3999], ["Cd", "3a", 0, 0, 0.5999], ["Cd", "3a", 0, 0, 0.8], ["Te", "3a", 0, 0, 0.0501], ["Te", "3a", 0, 0, 0.25], ["Te", "3a", 0, 0, 0.45], ["Te", "3a", 0, 0, 0.6499], ["Te", "3a", 0, 0, 0.85]], "relaxed_in": "r²SCAN+rVV10", "starting_structure": "a calculated one from the Alexandria database"}, "ground_state": {"method": "r²SCAN+rVV10", "program": "dft", "energy_above_hull_meV_per_atom": 2, "magnetic_order": "none"}, "notes_on_the_results": {"notes": ["The bands are r²SCAN's, corrected by a fit to HSE06's own levels at 34 k-points. Near the edges the fit misses a point that is left out of it by about 2 meV, on average.", "The bands have a gap of 0.75 eV, against a gap of 0.40 eV in r²SCAN with spin–orbit coupling.", "The sums count the calculated bands' states within 1.2 eV of the band edges, with BoltzTraP2's limit on the Fermi function's argument (fd._FD_XMAX) set to 60. For the second set, our script finds the mean squared velocity at each energy in bins of 0.005 meV, on up to eight randomly shifted k-meshes.", "BoltzTraP2 interpolated the bands from 151 k-points that symmetry leaves distinct, and misses further points near the edges by about 1 meV. The crystal's lattice planes lie up to 18.8 Å apart, so each k-point near a band edge was put on a line of 16 across the zone, at right angles to those planes. As a check, the sums were repeated with lines of half as many, and with a Fourier series that is smoother from one line to the next, each time with other random shifts. That changes the given tables of Seebeck coefficients and conductivities by 5% or less, with a coefficient's size taken as at least 86 μV/K and at most 500. Any that it changes by over 5%, or doesn't give, is null, as is an axis's coefficient wherever its conductivity is. So is any mass or power factor that rests on one, or itself changes by over 10%, or whose best doping isn't settled.", "The undoped crystal's own electrons and holes change the coefficient by 10 μV/K or more up to 10¹⁸ per cm³ at 900 K, and the second set's often at heavier doping and lower temperature too. Those values hang on the gap, and on giving electrons and holes the same relaxation time.", "The undoped values hang on the gap, and the coefficient above all on the assumption that electrons and holes have the same relaxation time. At 600 K they hold only for a perfect crystal, since a real one's defects can outnumber so few carriers. At 300 K so few carriers cross the gap that they aren't given.", "The highest power factor is sought among the dopings of 10¹⁷ to 10²¹ per cm³ that give the coefficient the carriers' own sign, and leave the Fermi level within 0.5 eV of the gap. At 900 K it is still rising at one of those limits. At 900 K its coefficient is under 100 μV/K in size, so the carriers' own conduction of heat would leave a poor thermoelectric."]}, "run_times": {"this_property": ["r²SCAN single point, 2 runs (10 atoms): 9 s (25 k-points) and 20 s (128 k-points) on 4 vCPUs (AMD EPYC).", "r²SCAN single point with band energies (10 atoms, 100 k-points, bands at 58 k-points): 12 s on 16 vCPUs (AMD EPYC).", "r²SCAN single point with band energies (10 atoms, 100 k-points, bands at 7 k-points): 15 s on 4 vCPUs (AMD EPYC).", "r²SCAN+SOC single point with band energies, 7 runs (10 atoms, 64 k-points): from 11 s (bands at 4 k-points) to 83 s (bands at 53 k-points) on 16 vCPUs, summing to 4.4 min.", "Gaussian-process model of a hybrid's correction to the bands, 3 runs: 1 to 3 s each on 4 vCPUs (AMD EPYC), summing to 5 s.", "HSE06+SOC single point with band energies, 4 runs (10 atoms, 16 k-points, light settings): from 80 s (bands at 6 k-points) to 2.1 min (bands at 9 k-points) on 32 vCPUs (AMD EPYC), summing to 7.2 min.", "BoltzTraP2, band interpolation and Boltzmann transport, 3 runs (10 atoms, 22 bands): from 29 s to 43 s (both of those: 151 irreducible k-points) on 4 vCPUs (AMD EPYC), summing to 1.8 min.", "Together these used 5.2 vCPU-hours."]}}